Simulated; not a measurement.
{"material": "amorphous SiO₂/largely crystalline HfO₂ with an oxide layer of 75% B and 25% La", "family": "dipole layers between amorphous silica and largely crystalline hafnia", "design": {"dopant": "B", "codopant": "La", "share": 25}, "added_cations_1e14_per_cm2": {"B": 5.44, "La": 1.81}, "method": "Learned potentials made this structure. NEP89 quenched the two films, and PET-MAD relaxed them, and then, with every mass set to 25 u, melted the middle of the stack at 5000 K, held it at 3200 K for 4.5 ps, cooled it to 1400 K in 9 ps and then to 100 K, and relaxed it. r²SCAN at 500 eV (PAW, Γ point, dipole correction) then relaxed it for up to 12 steps, towards 0.12 eV/Å. Atoms tagged 0 stayed where the potentials put them, and those tagged 2 moved as one body. The undoped stacks' and crystalline oxides' values were calculated beforehand in the DFT code, with the same PAW files. A threshold shift is the vacuum step of a blank, which is the same stack with a layer of HfO₂, less this stack's.", "check_against_measurements": "This method missed its check: for six elements, differences between mean shifts were 0.32 V off, where 0.25 was allowed and predicting no change gives 0.44. That supports a large change's direction, and not its size. The other quantities are unchecked.", "limits": "There is no silicon channel, gate metal or fixed charge, and the layer was put at the interface by hand. The potentials have no explicit long-range electrostatics. PET-MAD's energies favour large dipoles more than r²SCAN's do, so it probably exaggerates differences between layers. The slab's free faces can set its gap. The melt's height is fixed by an assumed volume for each oxide, which the added thickness mostly repeats.", "note": "This is one small glass. Its step scatters from glass to glass by 0.6 to 1.2 V, depending on the layer, so only the mean of many is a prediction. A state's shares are as the DFT code divides it among the atoms, and another division would give other shares.", "zero_of_the_shifts": "The blank only adds HfO₂ to HfO₂, which should shift nothing, yet its vacuum step lies 0.26 ± 0.05 V from that of the stack with no layer, for an unknown cause. So the zero of these shifts is unsure by about that much, and those from the blank were mostly more negative than the measured ones.", "threshold_shift_of_all_cells_V": {"mean": -0.348, "standard_error": 0.078, "cells": 126, "mean_from_the_stack_with_no_layer": -0.085}, "r2SCAN": {"vacuum_step_hafnia_less_silica_eV": -1.754, "slab_gap_eV": 4.233, "highest_filled_state_shares": {"O": 0.94, "Si": 0.04, "Hf": 0.0, "B": 0.0, "La": 0.02}, "lowest_empty_state_shares": {"O": 0.39, "Si": 0.0, "Hf": 0.61, "B": 0.0, "La": 0.0}, "threshold_shift_V": 0.738, "largest_force_left_eV_per_angstrom": 3.278, "dopants": {"B": {"effective_coordination_number": 2.81, "oxygen_bond_angstrom": 1.344, "share_of_its_oxygens_on_Si": 0.4, "share_of_its_oxygens_on_Hf": 0.33}, "La": {"effective_coordination_number": 4.74, "oxygen_bond_angstrom": 2.379, "share_of_its_oxygens_on_Si": 0.45, "share_of_its_oxygens_on_Hf": 0.27}}, "Si_O_Si_bridges": 43, "oxygens_on_one_Si": 10, "O_O_bonds": 0}, "structure_from_the_learned_potentials": {"cell_angstrom": [10.5, 10.5, 29.0], "elements": "O Si O O O Si Si Si Si O O Si O O O O Si O O O O O O Si O Si O O O O O Si O O O O Si O O Si O O Si O Si Si O O O Si Si Si Si O Si Si O Si O O O Si Si O O O O O O O O O O Hf O O O Hf Hf Hf O O O Hf O O O O Hf Hf Hf Hf O Hf Hf O O O O O Hf Hf O O O Hf Hf Hf O O O O O O O Hf O O O O O O O Hf O O Hf Hf Hf O O Hf O O O O Hf O O O O O O Hf B O O O La O B O B O B O La O B O B O O O", "tags": "10011101111111000001100011010111011110101011100001010001110100000111000122221112212121111111212211222121222122221112111221121212211122112211221211111111111111111111", "positions_angstrom": [[5.076, 9.483, 12.025], [4.524, 10.298, 5.926], [1.972, 4.996, 6.472], [3.529, 10.418, 10.098], [2.109, 5.454, 11.034], [1.464, 2.272, 11.607], [3.104, 3.962, 7.042], [1.878, 5.912, 12.618], [5.96, 8.615, 10.958], [1.039, 8.761, 10.064], [0.77, 7.092, 12.668], [0.997, 9.673, 11.4], [3.733, 1.023, 12.608], [7.47, 2.655, 10.297], [4.598, 0.019, 7.564], [3.506, 0.895, 5.262], [0.924, 6.164, 6.937], [7.426, 4.479, 6.319], [9.435, 8.549, 8.636], [1.413, 4.87, 13.791], [7.509, 8.904, 11.248], [1.912, 10.171, 6.867], [0.801, 6.593, 8.506], [9.848, 1.529, 6.27], [2.361, 9.273, 12.206], [9.722, 6.63, 12.222], [3.828, 8.836, 5.701], [8.582, 3.267, 12.65], [4.62, 3.964, 6.375], [1.997, 3.134, 15.856], [4.549, 4.704, 10.807], [0.005, 7.664, 9.458], [3.237, 8.404, 8.22], [7.881, 0.782, 12.209], [8.526, 7.012, 13.184], [3.436, 6.181, 13.137], [3.615, 10.227, 11.738], [7.57, 10.186, 7.519], [6.077, 2.539, 12.629], [2.565, 8.672, 6.746], [9.98, 9.589, 12.029], [9.697, 3.078, 6.676], [7.468, 2.35, 11.919], [5.624, 7.108, 11.361], [5.736, 5.521, 11.506], [2.15, 1.126, 6.145], [9.974, 0.565, 7.583], [9.91, 5.659, 6.553], [6.497, 2.114, 6.906], [3.086, 4.437, 10.165], [7.138, 0.727, 6.335], [8.583, 10.108, 11.366], [8.919, 4.444, 7.024], [8.658, 4.427, 8.643], [4.135, 9.626, 8.848], [7.351, 4.091, 9.556], [5.501, 8.939, 9.455], [2.196, 3.55, 14.313], [6.092, 4.233, 8.521], [1.242, 0.751, 11.128], [2.488, 2.455, 7.041], [8.942, 10.105, 8.401], [6.124, 3.7, 6.978], [1.508, 7.546, 6.263], [8.492, 1.073, 5.49], [7.126, 5.129, 10.789], [8.832, 0.206, 9.887], [9.626, 7.037, 10.643], [3.309, 4.565, 8.507], [6.03, 0.002, 5.39], [0.724, 1.404, 5.413], [2.549, 2.964, 10.591], [3.63, 2.746, 21.92], [5.38, 3.863, 22.201], [0.133, 5.273, 21.719], [5.373, 5.234, 23.67], [1.833, 6.796, 19.883], [7.152, 0.074, 19.562], [7.12, 5.274, 19.627], [7.133, 1.28, 23.31], [7.131, 0.023, 21.729], [3.658, 4.257, 17.998], [1.879, 10.483, 23.682], [5.109, 2.885, 18.4], [7.128, 7.997, 21.912], [5.399, 9.344, 20.097], [1.908, 9.65, 19.968], [0.523, 1.854, 18.705], [1.9, 8.201, 18.258], [3.798, 0.148, 19.611], [0.125, 5.602, 19.517], [1.832, 3.186, 17.874], [3.618, 5.274, 21.719], [9.026, 2.817, 18.362], [8.884, 3.861, 22.204], [8.877, 5.236, 23.671], [8.792, 1.358, 19.796], [5.273, 4.106, 20.093], [8.886, 10.484, 23.681], [5.381, 10.484, 23.684], [5.378, 9.114, 22.211], [3.543, 5.583, 19.575], [3.627, 0.022, 21.727], [4.265, 9.175, 14.96], [0.133, 2.746, 21.922], [3.624, 6.525, 23.305], [1.881, 3.864, 22.208], [0.018, 0.197, 19.652], [0.132, 0.024, 21.723], [0.126, 7.998, 21.914], [5.384, 2.426, 23.73], [1.873, 7.677, 23.734], [8.946, 4.163, 20.078], [6.049, 7.066, 16.603], [5.513, 1.346, 19.66], [3.632, 1.277, 23.31], [7.122, 9.101, 18.168], [8.591, 6.574, 19.165], [0.245, 7.009, 17.97], [1.883, 2.426, 23.738], [5.378, 7.674, 23.732], [9.256, 0.165, 15.523], [7.415, 1.302, 17.775], [7.125, 6.527, 23.3], [0.055, 4.279, 18.01], [7.123, 5.272, 21.715], [5.318, 7.993, 18.129], [8.878, 9.114, 22.207], [0.132, 1.275, 23.311], [9.966, 5.045, 12.083], [5.599, 5.285, 13.15], [9.053, 8.231, 17.996], [7.134, 2.747, 21.917], [8.874, 7.676, 23.731], [2.148, 8.468, 16.142], [1.867, 4.224, 19.906], [1.876, 9.114, 22.208], [3.626, 7.997, 21.92], [3.25, 1.802, 18.573], [0.127, 9.525, 18.048], [1.877, 5.234, 23.681], [8.882, 2.427, 23.737], [8.918, 9.312, 20.015], [0.126, 6.528, 23.304], [8.38, 9.596, 15.361], [7.483, 1.757, 15.458], [0.013, 2.926, 11.329], [9.523, 2.356, 16.451], [5.47, 0.923, 14.029], [7.093, 3.844, 18.205], [9.695, 3.748, 12.044], [1.738, 2.441, 13.214], [4.245, 5.113, 13.495], [3.781, 9.44, 18.056], [6.759, 1.657, 16.62], [8.685, 8.406, 16.009], [6.693, 7.418, 14.504], [5.539, 6.564, 19.538], [3.193, 8.834, 15.529], [3.811, 3.968, 14.087], [8.846, 1.439, 15.764], [5.431, 1.927, 16.578], [7.227, 9.68, 14.645], [3.499, 6.94, 18.052]]}, "structure_after_r2SCAN": {"cell_angstrom": [10.5, 10.5, 29.0], "elements": "O Si O O O Si Si Si Si O O Si O O O O Si O O O O O O Si O Si O O O O O Si O O O O Si O O Si O O Si O Si Si O O O Si Si Si Si O Si Si O Si O O O Si Si O O O O O O O O O O Hf O O O Hf Hf Hf O O O Hf O O O O Hf Hf Hf Hf O Hf Hf O O O O O Hf Hf O O O Hf Hf Hf O O O O O O O Hf O O O O O O O Hf O O Hf Hf Hf O O Hf O O O O Hf O O O O O O Hf B O O O La O B O B O B O La O B O B O O O", "tags": "10011101111111000001100011010111011110101011100001010001110100000111000122221112212121111111212211222121222122221112111221121212211122112211221211111111111111111111", "positions_angstrom": [[5.045, 9.326, 12.014], [4.524, 10.298, 5.926], [1.972, 4.996, 6.472], [3.53, 10.375, 10.13], [2.198, 5.429, 10.999], [1.441, 2.225, 11.439], [3.104, 3.962, 7.042], [1.946, 5.938, 12.549], [5.957, 8.555, 10.888], [1.037, 8.706, 10.074], [0.79, 7.066, 12.551], [0.984, 9.624, 11.401], [3.788, 0.884, 12.687], [7.464, 2.604, 10.23], [4.598, 0.019, 7.564], [3.506, 0.895, 5.262], [0.924, 6.164, 6.937], [7.426, 4.479, 6.319], [9.435, 8.549, 8.636], [1.487, 4.903, 13.723], [7.495, 8.842, 11.249], [1.912, 10.171, 6.867], [0.801, 6.593, 8.506], [9.848, 1.529, 6.27], [2.331, 9.222, 12.224], [9.79, 6.505, 12.105], [3.828, 8.836, 5.701], [8.606, 3.26, 12.54], [4.62, 3.964, 6.375], [2.208, 3.079, 15.6], [4.603, 4.599, 10.814], [-0.004, 7.65, 9.436], [3.237, 8.404, 8.22], [7.868, 0.755, 12.172], [8.607, 6.816, 13.1], [3.48, 6.296, 13.078], [3.608, 10.14, 11.766], [7.57, 10.186, 7.519], [6.087, 2.496, 12.57], [2.565, 8.672, 6.746], [9.965, 9.548, 12.023], [9.697, 3.078, 6.676], [7.474, 2.328, 11.853], [5.587, 7.02, 11.038], [5.784, 5.496, 11.424], [2.15, 1.126, 6.145], [9.974, 0.565, 7.583], [9.91, 5.659, 6.553], [6.497, 2.114, 6.906], [3.143, 4.389, 10.14], [7.138, 0.727, 6.335], [8.565, 10.049, 11.358], [8.919, 4.444, 7.024], [8.658, 4.427, 8.643], [4.135, 9.626, 8.848], [7.356, 4.06, 9.532], [5.543, 9.005, 9.408], [2.304, 3.55, 14.084], [6.092, 4.233, 8.521], [1.258, 0.682, 11.072], [2.488, 2.455, 7.041], [8.942, 10.105, 8.401], [6.124, 3.7, 6.978], [1.508, 7.546, 6.263], [8.492, 1.073, 5.49], [7.201, 5.068, 10.797], [8.82, 0.174, 9.894], [9.594, 6.968, 10.57], [3.309, 4.565, 8.507], [6.03, 0.002, 5.39], [0.724, 1.404, 5.413], [2.55, 2.916, 10.461], [3.966, 3.012, 21.485], [5.716, 4.128, 21.766], [0.469, 5.539, 21.284], [5.709, 5.499, 23.235], [2.212, 7.009, 19.436], [7.488, 0.367, 19.144], [7.456, 5.635, 19.034], [7.469, 1.546, 22.876], [7.467, 0.289, 21.294], [4.03, 4.466, 17.569], [2.215, 10.749, 23.248], [5.493, 3.092, 18.005], [7.464, 8.263, 21.477], [5.731, 9.582, 19.666], [2.23, 9.866, 19.561], [0.861, 2.042, 18.303], [2.208, 8.361, 17.872], [4.087, 0.388, 19.184], [0.443, 5.793, 19.111], [2.175, 3.383, 17.57], [3.954, 5.539, 21.285], [9.35, 3.038, 17.919], [9.22, 4.127, 21.769], [9.213, 5.502, 23.236], [9.136, 1.589, 19.351], [5.638, 4.375, 19.632], [9.222, 10.75, 23.246], [5.717, 10.75, 23.249], [5.714, 9.38, 21.776], [3.929, 5.784, 19.166], [3.963, 0.288, 21.292], [4.878, 8.505, 15.108], [0.469, 3.012, 21.487], [3.96, 6.79, 22.87], [2.217, 4.13, 21.773], [0.348, 0.39, 19.216], [0.468, 0.29, 21.288], [0.462, 8.264, 21.48], [5.72, 2.692, 23.296], [2.209, 7.943, 23.3], [9.245, 4.398, 19.616], [7.105, 6.891, 17.169], [5.812, 1.58, 19.312], [3.968, 1.543, 22.876], [7.444, 9.406, 17.737], [9.046, 6.825, 18.99], [0.554, 7.175, 17.59], [2.219, 2.692, 23.303], [5.714, 7.94, 23.298], [9.474, 0.166, 15.188], [7.609, 1.608, 17.43], [7.461, 6.793, 22.865], [0.376, 4.468, 17.585], [7.459, 5.538, 21.28], [5.694, 8.266, 17.964], [9.214, 9.38, 21.772], [0.468, 1.541, 22.876], [10.111, 4.94, 11.949], [5.67, 5.424, 13.082], [9.337, 8.372, 17.712], [7.47, 3.013, 21.482], [9.21, 7.942, 23.297], [2.508, 8.288, 15.762], [2.214, 4.447, 19.519], [2.212, 9.38, 21.773], [3.962, 8.263, 21.486], [3.593, 2.032, 18.21], [0.453, 9.66, 17.656], [2.213, 5.5, 23.247], [9.218, 2.693, 23.303], [9.222, 9.562, 19.594], [0.462, 6.794, 22.87], [8.659, 9.55, 15.055], [7.7, 1.738, 15.086], [-0.039, 2.804, 11.139], [9.74, 2.398, 16.049], [5.662, 0.755, 13.866], [7.432, 4.076, 17.73], [9.73, 3.667, 11.901], [1.756, 2.471, 13.014], [4.305, 5.223, 13.372], [4.083, 9.658, 17.656], [6.988, 1.808, 16.225], [9.081, 8.381, 15.701], [7.224, 7.134, 14.737], [5.793, 6.868, 19.414], [3.661, 8.389, 15.386], [3.881, 4.023, 13.824], [9.069, 1.449, 15.391], [5.665, 2.066, 16.166], [7.458, 9.485, 14.428], [3.978, 7.164, 17.67]]}, "run_times": ["melt and quench of 2 cells with the learned potential PET-MAD, 64 runs (164 atoms): 2,804 to 8,060 s each on 4 vCPUs (AMD EPYC, Intel Xeon).", "r²SCAN relaxation, 128 runs (164 atoms): 140 to 1,223 s each on 16 vCPUs (AMD EPYC, Intel Xeon).", "HSE06 single point, 4 runs (164 atoms): 433 to 554 s each on 16 vCPUs (AMD EPYC)."]}